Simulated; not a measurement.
{"formula": "Ba2Ag3Sn6", "space_group": "P-62m", "property": "orbital make-up of the electronic states", "method": {"name": "r²SCAN, with Löwdin's projections of the states", "program": "our DFT code", "known_error": "In our tests on 61 crystals, our DFT code and VASP agreed within 0.05 eV on a centre and 1 point on a share nine times in ten, but another choice of orbitals often changes a share by 10 to 60% of itself, and typically moves a centre by 0.1 eV, or by 0.3 for an early metal's d and 0.7 for a metal's p."}, "notes": ["Our DFT code projects the states on free atoms' orbitals, made orthogonal by Löwdin's method, and our own script averages over energy, so counts and shares are approximate.", "A shell's centre is the mean energy of the middle 80% of its filled states, over all its element's atoms, and its marks are the means around their 10% and 90% points. Its count includes its share of the bonds, so a formally empty shell has one too.", "Energies are from the Fermi level, and states are counted down to −12 eV, or −17 for Ba 5p, Sn 5s and Sn 5p. A shell may have gaps between its marks, so its centre is a mean and needn't be a level. Weight in a distant band can pull a mark far out, and the centre too.", "Densities of states are of both spins, and are converged to about 5%, except beside narrow peaks and in dips. Those at the Fermi level are averaged over about 0.1 eV, so beside a steep edge they take in its tail.", "The rest of the states lies in shells that aren't named, such as most elements' outer s, or in no orbital, as between the atoms. Most metals' empty p shells aren't projected on, so their neighbours' counts and shares take in part of that weight.", "The empty d shell of Ba is projected on for the shares, and not for the counts.", "The d shell of Ba is wide enough to take in part of the neighbours' states, so its weight at the Fermi level can be too high.", "These states are calculated without spin–orbit coupling, which would split Ba 5p and Sn 5p."], "structure": {"cell": {"a": 8.581, "c": 4.901}, "sites": [["Ba", "2c", "1/3", "2/3", 0], ["Ag", "3g", 0.3541, 0, 0.5], ["Sn", "3f", 0.2004, 0, 0], ["Sn", "3g", 0.6791, 0, 0.5]], "relaxed_in": "r²SCAN", "starting_structure": "a calculated one from the Alexandria database"}, "values": {"filled_shells": {"Ba 5p": {"electrons_per_atom": 6.0, "centre_eV": -14.1, "lower_mark_eV": -14.2, "upper_mark_eV": -13.8}, "Ag 4d": {"electrons_per_atom": 9.8, "centre_eV": -5.37, "lower_mark_eV": -6.0, "upper_mark_eV": -4.5}, "Sn 5s": {"electrons_per_atom": 1.6, "centre_eV": -7.22, "lower_mark_eV": -9.9, "upper_mark_eV": -2.5}, "Sn 5p": {"electrons_per_atom": 2.9, "centre_eV": -2.78, "lower_mark_eV": -7.0, "upper_mark_eV": -0.6}}, "states_at_the_fermi_level_per_eV_per_atom": 0.37, "mean_states_per_eV_per_atom_in_ranges_from_the_fermi_level": {"−1.5 to 0 eV": 0.45, "−0.3 to 0 eV": 0.33, "0 to 0.3 eV": 0.39, "0 to 1.5 eV": 0.48}, "shares_at_the_fermi_level_percent": {"Sn 5p": 57, "Ba 5d": 19, "Sn 5s": 11, "Ag 4d": 5, "the rest": 8}, "states_at_the_fermi_level_per_eV_per_atom_of_its_element": {"Ba 5d": 0.4, "Ag 4d": 0.064, "Sn 5s": 0.076, "Sn 5p": 0.39}}, "ground_state": {"method": "r²SCAN", "program": "our DFT code", "energy_above_hull_meV_per_atom": 99, "magnetic_order": "none"}, "repeats": [{"of": "the analysis of the shells", "report": ["Our own script projected VASP's r²SCAN states of our DFT code's structure on free atoms' orbitals, made orthogonal by Löwdin's method, so counts and shares are approximate.", "Filled states per atom, of the shells that this analysis covers, with their centre, and in brackets their mean energies around the 10% and the 90% mark: Ba 5p, 6.0 electrons at −14.09 eV (−14.18 to −13.84); Ag 4d, 9.8 electrons at −5.37 eV (−6.03 to −4.49); Sn 5s, 1.6 electrons at −7.20 eV (−9.87 to −2.48); Sn 5p, 2.9 electrons at −2.80 eV (−7.10 to −0.61).", "Energies are from the Fermi level, and states are counted down to −12 eV, or −17 for Ba 5p, Sn 5s and Sn 5p. A shell may have gaps between its marks, and a little weight in a distant band can pull either one far out."]}, {"of": "the analysis of the Fermi level", "report": ["Our own script projected VASP's r²SCAN states of our DFT code's structure on free atoms' orbitals, made orthogonal by Löwdin's method, so counts and shares are approximate.", "States at the Fermi level, per eV and per atom of each element: Ba 5d 0.360, Ag 4d 0.058, Sn 5s 0.069 and Sn 5p 0.351. So the states there are 19% Ba 5d, 5% Ag 4d, 11% Sn 5s, 57% Sn 5p and 8% in other orbitals. The d shell of Ba is wide enough to take in part of its neighbours' states, so its share can be too high.", "All the states, of both spins, per eV and atom: 0.338 at the Fermi level. Below it they average 0.331 over 0.3 eV and 0.447 over 1.5 eV, and above it 0.396 and 0.477.", "Within 1.5 eV of the Fermi level, and averaged over about 0.1 eV, that density is highest (0.89) at +1.45 eV. It is lowest (0.29) at +0.45 eV."]}], "notes_on_the_results": {"notes": ["Within 1.5 eV of the Fermi level the density of states, per eV and atom and averaged over about 0.1 eV, is highest (0.89) at +1.45 eV. Within 1.5 eV of the Fermi level it is lowest (0.29) at +0.45 eV."]}, "run_times": {"this_property": ["Our DFT code, r²SCAN single point with density of states, 2 runs (11 atoms, 175 k-points, 1,134-point k-mesh for the density of states): 28 to 30 s each on 16 vCPUs (AMD EPYC).", "Of these, the runs added for the analysis of the shells (methods run: r²SCAN) used 7.5 vCPU-minutes.", "Of these, the runs added for the analysis of the Fermi level (methods run: r²SCAN) used 8.0 vCPU-minutes.", "A calculation may also rest on runs that weren't added for it."]}}